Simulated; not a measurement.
{"formula": "ScZrCoRu", "space_group": "P4mm", "property": "plasma frequency and Fermi velocity", "method": {"name": "r²SCAN", "program": "The DFT code and BoltzTraP2 26.3.1", "known_error": "In our tests on 28 metals, its plasma frequencies missed the measured ones by 13% in the median and were mostly too high, most of all in the magnets Fe and FeSn, at 1.7 and 2.6 times the measured."}, "notes": ["BoltzTraP2 interpolated the bands from 288 irreducible k-points. The sums over the Fermi surface are at 300 K, without spin–orbit coupling. The plasma frequency is Drude's, unscreened. All electrons are taken to have one mean free path λ, which isn't calculated. Correlations that make electrons heavier are left out.", "These are the figures of the magnetic order that is given, and can change much with that order.", "The remaining notes are on the crystal's structure and ground state.", "r²SCAN puts the magnetic metals Cr, Fe and Co too low in energy beside many of their compounds, so one that has been made can seem unstable, most of all where that element is among its competing phases.", "r²SCAN can give a metal moments that are too large, or that the real one lacks, and can choose the wrong order."], "structure": {"cell": {"a": 3.21, "c": 6.405}, "sites": [["Sc", "1a", 0, 0, 0], ["Zr", "1a", 0, 0, 0.497], ["Co", "1b", 0.5, 0.5, 0.2531], ["Ru", "1b", 0.5, 0.5, 0.7443]], "relaxed_in": "r²SCAN", "starting_structure": "a calculated one from the Alexandria database"}, "values": {"plasma_frequency_eV": 4.22, "rms_fermi_velocity_1e5_m_per_s": 5.81, "resistivity_times_mean_free_path_1e-16_ohm_m2": 16.7, "lowest_plasma_frequency_eV": 4.16, "highest_plasma_frequency_eV": 4.34, "resistivity_times_mean_free_path_along_best_axis_1e-16_ohm_m2": 15.4, "resistivity_times_mean_free_path_along_worst_axis_1e-16_ohm_m2": 17.4, "spin_polarisation_of_current_percent": -4}, "ground_state": {"method": "r²SCAN", "program": "dft", "energy_above_hull_meV_per_atom": 13, "magnetic_order": "ferromagnetic"}, "notes_on_the_results": {"notes": ["The plasma frequency is 4.16 eV in the ab plane and 4.34 along c, with a root mean square of 4.22.", "The resistivity times λ is 17.4 × 10⁻¹⁶ Ω m² in the ab plane and 15.4 along c, with a harmonic mean of 16.7.", "The mean plasma frequency is 2.93 eV for the majority spin and 3.04 eV for the minority spin, which add in squares. In these sums the two spins have 0.21 and 0.12 states per eV and atom, with root-mean-square velocities of 5.07 and 6.88 × 10⁵ m/s. With one relaxation time, the current's spin polarisation is 4%, in favour of the minority spin."]}, "run_times": {"this_property": ["r²SCAN single point with band energies, 3 runs (4 atoms, 3,600 k-points, spin-polarised): from 15 s (bands at 108 k-points) to 23 s (bands at 320 k-points) on 16 vCPUs (AMD EPYC), summing to 55 s.", "BoltzTraP2, band interpolation and Boltzmann transport, 2 runs (4 atoms, 6 bands): 8 s (288 irreducible k-points) and 9 s (108 irreducible k-points) on 4 vCPUs (Intel Xeon).", "Together these used 16 vCPU-minutes."]}}